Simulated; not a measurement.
{"step": "Ir(CH2CHCH2)3* → Ir(CH2CHCH2)2(CH2CHCH)* + H*", "face": "Ir(211)", "about": "Part of a network of reactions for the thermal atomic layer deposition of Ir on itself. The slab was cut from the crystal at rev-vdW-DF2's lattice (a = 3.859 Å), and is 8.5 Å thick, with its lowest 50% of atoms held. It has (111) terraces three atoms wide, between (100) steps. In rev-vdW-DF2's tests of this slab with Cl, CO and an adatom, a finer k-mesh than the energies' moved an energy of adsorption by up to 0.008 eV (0.4%), a wider cell (where the site was the same) by 0.009 eV (0.5%), and more held layers by 0.02 eV (1.2%), where the percentages are of those energies' mean size.", "method": "Plane-wave PAW DFT in our DFT code. rev-vdW-DF2 made the structures and vibrations, from starts that learned potentials proposed, and r²SCAN+rVV10, optB88-vdW and RPBE are single points on those structures. optB88-vdW is close kin to rev-vdW-DF2, so their agreement shows little, and RPBE has no dispersion, so it binds large fragments too weakly. A star marks what is adsorbed. Each fragment is alone in its cell on a clean face, where a film that grows is crowded and rough. Energies are electronic, with no zero-point energy unless they say so. The slab is Ir120, with its lowest 60 atoms held, in a cell of 1.82 nm² by 25 Å, with a dipole correction. Its k-mesh is 2×2 shifted for structures and 2×2 shifted for energies, which are extrapolated from a Gaussian smearing of 0.2 eV. Each energy had a search for lower electronic states. rev-vdW-DF2's also tested for a magnet, and the other methods have spin only where it found one. Wavenumbers are with the slab held still, so by the reduced mass the stretch of a bond to one of its atoms is too low, by up to about half where that atom is much the lighter. Reactants and products are each at their lowest found, and apart, from runs that aren't among those timed here. For a metal complex that any cycle doses, a whole silane, H2, O2, O3 and N2O, that is only among the forms in which it lands from the gas. Free molecules and solids were relaxed in rev-vdW-DF2 too, in cells and meshes of their own, and each method has one cutoff for them and the slab. Atoms count as bonded within 1.22 times the sum of their covalent radii plus 0.1 Å, and hollows of different stacking aren't told apart.", "search": "The learned potential PET-MAD began 18 scans and 40 guesses with the bonds half made, and refined the lowest, which it also tried at 24 other places. Another learned potential climbed from 32 copies of the lowest tops. DFT tried 2 of the lowest paths, and a lower one may exist. Moves between sites and conformers are taken to be faster than the step. One calculator jumped between all these structures, which is the likely cause of any warning on its trajectory's energy.", "known_errors": ["Against 15 barriers of small molecules on Ru, Rh, Ir and NiAl, derived from measurements (three are those of functionals that match molecular beams, one of them RPBE), the mean absolute error was 0.41 eV (46% of the mean size) in rev-vdW-DF2, 0.50 (55%) in r²SCAN+rVV10, 0.35 (39%) in optB88-vdW and 0.16 (18%) in RPBE. On average rev-vdW-DF2 put the 7 from the gas 0.56 eV (77%) too low, the 5 splittings on the surface 0.29 eV (31%) too low and the 3 recombinations 0.28 eV (22%) too high. In rev-vdW-DF2, 29 differences between them of over 0.2 eV (0.87 on average) were 58% off, and 86% had the right sign. So rev-vdW-DF2 missed our pass mark (0.2 eV and 25%, with differences under 50% off and 85% right in sign). RPBE met it. Trends between faces are barely tested. No measured case had a halogen, a precursor or a large ligand, or was on Mo or a silicide.", "In all 26 whole reactions that were checked against tabulated enthalpies (of metal halides, carbonyls and RuO₄), all four methods put the way from the gaseous precursor to the film too far uphill, by a mean 1.6 to 1.9 eV a molecule (47% to 57% of the mean size). Their spread doesn't show this error, and how it's shared among the steps is unknown.", "A random 162 steps were searched again on PET-MAD alone, about three times as hard and from another seed. In rev-vdW-DF2 its top was over 0.1 eV lower (about 14% of a typical barrier) in 24, and that much higher in 11. Only 10 of the lower ones were converged saddles that lead to the products, and those were at most 0.5 eV lower.", "As a test of the program alone, VASP made r²SCAN+rVV10 single points on the same structures for 1099 steps of smaller fragments without spin. Its barriers differed from our DFT code's by a mean 0.004 eV (0.6% of their mean size), and by at most 0.03."], "outcome": "The top is a saddle that was converged on DFT's forces, with a negative curvature along its mode. DFT relaxations from its two sides gave the structures before and after it. Those could stop at 0.05 eV/Å, so either may be a shelf and no true minimum.", "top_above_the_reactants_eV": {"rev-vdW-DF2": 0.16, "r²SCAN+rVV10": 0.17, "optB88-vdW": 0.18, "RPBE": 0.16, "range": "0.02 eV, 12% of their mean size (0.02 eV without RPBE)"}, "top_above_the_free_molecule_eV": {"rev-vdW-DF2": -5.35, "r²SCAN+rVV10": -6.15, "optB88-vdW": -5.14, "RPBE": -2.7, "range": "3.45 eV, 71% of their mean size (1.01 eV without RPBE)", "signs": "agree"}, "reaction_energy_eV": {"rev-vdW-DF2": -0.81, "r²SCAN+rVV10": -0.82, "optB88-vdW": -0.76, "RPBE": -0.63, "range": "0.19 eV, 25% of their mean size (0.06 eV without RPBE)", "signs": "agree"}, "rates": {"about": "By transition-state theory, at kT/h over the highest in free energy of the top and the two sides, with no tunnelling, diffusion or count of equivalent paths. Where two fragments meet, a constant is per site, and is to be multiplied by both coverages. The adsorbate's atoms vibrate harmonically on a rigid slab, with imaginary modes and those under 50 cm⁻¹ raised to that, which understates the entropy of what is loosely bound.", "°C": [200, 300, 400], "forward": {"rev-vdW-DF2_zero_point_change_to_the_top_eV": -0.11, "rev-vdW-DF2_prefactor_over_the_top_at_300_°C_per_s": "1.0e+13", "log10_rate_constant_per_s": {"rev-vdW-DF2": [12.4, 12.5, 12.7], "r²SCAN+rVV10": [12.3, 12.5, 12.6], "optB88-vdW": [12.2, 12.4, 12.6], "RPBE": [12.4, 12.5, 12.7], "range": [0.2, 0.1, 0.1], "range_without_RPBE": [0.2, 0.1, 0.1]}}, "backward": {"rev-vdW-DF2_zero_point_change_to_the_top_eV": 0.04, "rev-vdW-DF2_prefactor_over_the_top_at_300_°C_per_s": "1.7e+13", "log10_rate_constant_per_s": {"rev-vdW-DF2": [2.4, 4.3, 5.7], "r²SCAN+rVV10": [2.3, 4.2, 5.6], "optB88-vdW": [2.8, 4.6, 5.9], "RPBE": [4.3, 5.9, 7.0], "range": [2.0, 1.7, 1.4], "range_without_RPBE": [0.5, 0.4, 0.3]}}, "from_the_gas": {"about": "Of an ideal gas that is trapped at every collision, and then either leaves or takes this step, on 15 sites a nm².", "collisions_per_site_and_s_at_10_Pa": [4500.0, 4100.0, 3800.0], "log10_chance_per_collision": {"rev-vdW-DF2": [0.0, 0.0, 0.0], "r²SCAN+rVV10": [0.0, 0.0, 0.0], "optB88-vdW": [0.0, 0.0, 0.0], "RPBE": [0.0, 0.0, 0.0], "range": [0.0, 0.0, 0.0], "range_without_RPBE": [0.0, 0.0, 0.0]}}}, "in_rev-vdW-DF2": {"apart": {"Ir(CH2CHCH2)3*": "Ir to 5 Ir; C to 1 Ir (×4); C to 2 Ir; H to 1 Ir", "Ir(CH2CHCH2)2(CH2CHCH)*": "Ir to 5 Ir; C to 1 Ir (×7)", "H*": "H to 2 Ir"}, "along_the_path": {"before": {"eV_against_the_top_on_the_structures_mesh": -0.17, "parting_C10–H11_Å": 1.18, "bonded": "Ir to 5 Ir; C to 1 Ir (×4); C to 2 Ir; H to 1 Ir"}, "top": {"eV_against_the_top_on_the_structures_mesh": 0.0, "parting_C10–H11_Å": 1.54, "bonded": "Ir to 5 Ir; C to 1 Ir (×4); C to 2 Ir; H to 1 Ir"}, "after": {"eV_against_the_top_on_the_structures_mesh": -0.67, "parting_C10–H11_Å": 2.85, "bonded": "Ir to 5 Ir; C to 1 Ir (×4); C to 2 Ir; H to 2 Ir"}}, "at_the_top": {"bonds_to_the_slab_Å": {"Ir1–Ir(s)": [2.7, 2.71, 2.81, 2.86, 3.0], "C2–Ir(s)": [2.14], "C5–Ir(s)": [2.22], "C10–Ir(s)": [2.06, 2.18], "H11–Ir(s)": [1.66], "C18–Ir(s)": [2.09], "C21–Ir(s)": [2.19]}, "own_bonds_Å": {"C2–C5": 1.43, "Ir1–C7": 2.24, "C5–C7": 1.5, "Ir1–C13": 2.29, "C10–C13": 1.48, "Ir1–C15": 2.16, "C13–C15": 1.42, "C18–C21": 1.49, "Ir1–C23": 2.14, "C21–C23": 1.49}, "bader_charge_e": -0.24, "bader_charges_e": {"Ir1": 0.33, "C2": -0.12, "C5": -0.07, "C7": -0.11, "C10": -0.24, "C13": -0.06, "C15": -0.08, "C18": -0.13, "C21": -0.09, "C23": -0.08}, "work_function_eV": {"clean": 5.53, "with_it": 4.66}, "d_band_centre_of_the_bonded_atoms_when_clean_eV": -2.04, "largest_move_of_a_slab_atom_Å": 0.13, "wavenumbers_cm-1": "788i 60 78 98 106 127 133 175 197 214 224 246 282 336 348 355 390 397 409 453 463 495 537 546 582 597 645 691 726 744 775 839 848 850 900 915 918 928 937 970 986 1011 1031 1080 1084 1091 1118 1147 1147 1163 1172 1182 1275 1325 1334 1374 1379 1391 1423 1449 1923 2887 2894 2908 2932 2944 2959 2960 2986 3001 3004 3010 3039 3071 3093", "structure_Å": "Ir1 0.00 0.00 1.03; C2 4.47 0.02 2.21; H3 4.61 1.08 2.47; H4 5.23 -0.65 2.62; C5 3.14 -0.46 1.97; H6 2.98 -1.53 2.17; C7 1.91 0.39 2.12; H8 2.17 1.46 1.97; H9 1.60 0.29 3.18; C10 -1.47 -2.77 1.63; H11 -0.99 -4.23 1.66; H12 -2.27 -2.87 2.38; C13 -0.30 -1.99 2.11; H14 0.69 -2.45 2.08; C15 -0.55 -0.86 2.93; H16 -1.59 -0.63 3.17; H17 0.15 -0.60 3.73; C18 -2.46 3.44 1.94; H19 -1.65 4.17 2.07; H20 -3.31 3.66 2.60; C21 -2.02 2.02 1.96; H22 -2.64 1.39 2.62; C23 -0.55 1.77 2.09; H24 0.03 2.59 1.63; H25 -0.25 1.66 3.14; Ir(s) -0.42 1.51 -1.30; Ir(s) 0.12 -1.18 -1.40; Ir(s) 1.98 0.63 -0.72; Ir(s) -2.65 1.06 0.10; Ir(s) -2.14 -1.63 0.05; Ir(s) 4.31 -0.29 0.09; Ir(s) -1.53 -4.31 0.10; Ir(s) -3.27 3.70 0.03"}}, "notes": ["Whatever has over nine atoms other than H is in a wider cell than the rest. Each energy is taken against its own cell's clean slab."], "run_times": ["a search for a fragment's poses with the learned potential PET-MAD (145 atoms): 1,991 s on 16 vCPUs (Intel Xeon).", "a search for a step's saddles with the learned potential PET-MAD (145 atoms): 2,682 s on 16 vCPUs (AMD EPYC).", "rev-vdW-DF2 search for a saddle and its ends in our DFT code, with the learned potential PET-MAD choosing the steps (145 atoms): 1,991 s on 16 vCPUs (AMD EPYC).", "rev-vdW-DF2 relaxation of a slab in our DFT code (120 atoms): 117 s on 16 vCPUs (AMD EPYC).", "rev-vdW-DF2 single point on a slab in our DFT code, with a search for lower electronic states, 3 runs (120 to 145 atoms): 74 to 692 s each on 16 vCPUs (AMD EPYC).", "r²SCAN+rVV10 single point on a slab in our DFT code, with a search for lower electronic states, 2 runs (120 to 145 atoms): 294 to 779 s each on 16 vCPUs (AMD EPYC, Intel Xeon).", "optB88-vdW single point on a slab in our DFT code, with a search for lower electronic states, 2 runs (120 to 145 atoms): 93 to 106 s each on 16 vCPUs (AMD EPYC).", "RPBE single point on a slab in our DFT code, with a search for lower electronic states, 2 runs (120 to 145 atoms): 81 to 249 s each on 16 vCPUs (AMD EPYC, Intel Xeon).", "searches for saddles and their ends with a learned potential, and not DFT (145 atoms): 30 s on one shared H100.", "rev-vdW-DF2 force constants of an adsorbate by finite differences in our DFT code, 5 runs (145 atoms): 1,151 to 2,975 s each on 16 vCPUs (AMD EPYC, Intel Xeon)."]}